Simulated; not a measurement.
{"material": "amorphous Ta₄₁Hf₃₃Ge₂₆ oxide", "nominal_atomic_percent": {"Ge": 8.11, "Hf": 10.3, "O": 68.8, "Ta": 12.79}, "how_its_cells_were_made": "The learned potential PET-MAD-S 1.6 cooled 6 melts of about 99 atoms (starting temperature 4300 to 4500 K) at 94 to 98 K/ps, with its pressure corrected to DFT's, to 45% of their starting temperature, and then to 300 K in a few ps. VASP, in r²SCAN+rVV10 without spin, then relaxed each glass's atoms and volume at 0 K. Springs kept the hot anions from pairing. So fast a quench leaves more disorder than a real glass has, and the composition may really crystallise or unmix.", "cell": "Number 3 of 6. One cell's values scatter about the glass's.", "atoms_in_the_cell": {"Ge": 8, "Hf": 10, "O": 71, "Ta": 14}, "structure": {"method": "A learned potential's quench, last relaxed in r²SCAN+rVV10 by our DFT code.", "cubic_cell_side_angstrom": 11.085, "positions_angstrom": {"Ge": [[7.87, 6.1, 8.61], [6.88, 9.82, 0.62], [9.48, 0.07, 0.6], [1.32, 3.35, 10.34], [5.05, 9.83, 9.23], [10.22, 5.47, 5.06], [2.03, 6.56, 4.85], [3.68, 0.02, 6.7]], "Hf": [[10.7, 4.39, 1.91], [2.87, 8.53, 1.49], [11.07, 6.76, 10.51], [4.66, 4.69, 7.87], [10.31, 1.24, 8.26], [7.67, 0.99, 3.59], [6.61, 5.92, 5.38], [1.14, 0.77, 1.82], [5.42, 6.85, 10.78], [1.14, 9.6, 4.91]], "O": [[9.25, 0.55, 2.24], [0.3, 2.46, 2.61], [0.03, 10.5, 0.66], [0.09, 1.98, 6.57], [7.43, 2.63, 2.44], [6.22, 5.02, 3.56], [1.75, 4.7, 2.14], [4.42, 8.51, 10.2], [3.02, 3.66, 10.41], [0.53, 3.05, 8.79], [10.23, 4.07, 3.99], [10.59, 4.82, 6.62], [9.1, 7.23, 10.66], [6.72, 7.18, 9.31], [1.39, 7.99, 0.14], [8.58, 4.87, 9.63], [0.52, 4.78, 10.96], [6.16, 9.46, 7.92], [10.24, 9.34, 4.71], [5.37, 1.17, 3.56], [4.59, 1.55, 0.46], [2.06, 10.76, 6.24], [1.91, 5.68, 6.36], [2.25, 8.92, 8.7], [7.45, 10.18, 4.58], [6.69, 8.12, 0.92], [9.59, 3.39, 0.61], [0.3, 8.43, 6.78], [8.74, 6.41, 4.98], [0.97, 6.36, 8.76], [9.29, 6.95, 8.08], [6.85, 3.08, 10.99], [6.68, 11.0, 1.91], [3.39, 6.24, 3.85], [3.71, 6.49, 8.2], [4.49, 9.63, 1.92], [1.46, 3.31, 5.13], [0.7, 0.38, 3.98], [2.88, 3.8, 7.64], [3.86, 6.68, 1.25], [1.19, 1.96, 0.27], [4.98, 4.2, 1.28], [4.09, 1.64, 6.14], [5.98, 10.66, 10.45], [0.79, 0.24, 9.14], [2.46, 10.31, 0.41], [8.62, 5.19, 2.29], [9.54, 10.61, 7.67], [5.1, 4.43, 5.87], [0.36, 6.53, 4.27], [10.72, 8.78, 9.46], [9.3, 1.53, 4.68], [2.46, 8.04, 5.71], [2.94, 0.82, 2.61], [8.78, 8.29, 2.56], [8.52, 9.83, 0.04], [6.96, 5.8, 0.68], [9.43, 1.2, 10.33], [3.93, 3.51, 3.56], [6.84, 2.37, 5.08], [3.97, 10.99, 8.44], [4.72, 10.07, 5.72], [1.88, 8.91, 3.15], [6.72, 7.77, 4.44], [8.19, 8.6, 6.46], [10.49, 6.41, 1.43], [6.98, 5.28, 7.32], [5.15, 2.86, 8.71], [5.44, 7.26, 6.39], [5.17, 5.06, 9.87], [8.76, 2.5, 8.38]], "Ta": [[6.18, 8.94, 6.1], [1.15, 3.77, 6.92], [8.52, 6.91, 1.27], [3.51, 4.97, 2.41], [8.57, 8.62, 4.4], [5.04, 2.68, 4.92], [4.86, 3.15, 10.51], [9.83, 8.75, 7.7], [1.24, 9.83, 10.08], [4.63, 0.42, 1.98], [8.54, 3.07, 10.17], [11.04, 2.08, 4.51], [6.89, 4.29, 1.98], [2.14, 7.31, 7.7]]}}, "density": {"method": "The volume that VASP's r²SCAN+rVV10 gave after the learned potential's quench.", "known_error": "It was 4% from the measured density (root mean square) in 45 oxide glasses and dense films.", "g_per_cm3": 7.36}, "thermal_conductivity": {"method": "Calculated by the harmonic theory of Allen and Feldman, in r²SCAN+rVV10 without spin, by our plane-wave PAW DFT code. That relaxed the cell's atoms again at its volume, to 0.003 eV/Å, and found its force constants by perturbation theory, at 500 eV and Γ. They were interpolated to 4×4×4 wavevectors, with the long-ranged forces of the Born charges. A mode's diffusivity sums its couplings to the others by the heat flux, and we gave that sum's delta function a Gaussian's standard deviation of 1.1 meV, which is four spacings of the lower half of the modes. The modes have Bose–Einstein statistics, and the structure is frozen at every temperature. Anharmonicity, the long free paths of sound waves, any electrons' heat and a film's interfaces are left out.", "known_error": "It usually reads low, and it failed its check on films. For about 55 bulk oxide glasses at room temperature, it gave a median 0.8 of the measured value, and 0.65 to 1.1 for eight in ten. About a quarter of those were measured as diffusivities, which we multiplied by our own heat capacities. For 19 oxide and nitride films the median was 0.8 too, but that range was 0.5 to 1.6, and it predicted the changes between one laboratory's films no better than assuming none. In–Zn and In–Ga–Zn oxides read 0.45 to 0.75, and no oxide of Hf or Zr could be checked. Other temperatures are nearly unchecked, and the cold values can be much lower still, as Si₃N₄'s was at 100 K.", "at_300_k_w_per_m_k": 0.672, "along_x_y_and_z_at_300_k_w_per_m_k": [0.67, 0.671, 0.674], "by_temperature_w_per_m_k": {"100 K": 0.358, "150 K": 0.477, "200 K": 0.562, "250 K": 0.625, "300 K": 0.672, "400 K": 0.734, "500 K": 0.772, "600 K": 0.795}}, "dielectric_response": {"method": "Perturbation theory in r²SCAN+rVV10 by our DFT code, on a shifted 2×2×2 mesh, with the ions' part from the harmonic modes at Γ. One soft mode can dominate that part in a cell.", "known_error": "These weren't themselves checked against measurements. In 356 oxide cells both constants were a median 2% above those of a method in VASP, whose static constant erred by about 25% against measured oxides. That one was 1.6 to 1.8 times too high for five of nine films with much La or Zr, and only 0.4 to 0.6 of the four highest measured constants, those of Nb₂O₅, SrTa₂O₆, LaLuO₃ and a bismuth borate.", "electronic_dielectric_constant": 3.96, "static_dielectric_constant": 13.9, "mean_born_charges_e": {"Ge": 3.7, "Hf": 5.28, "O": -2.27, "Ta": 5.66}}, "run_times": ["r²SCAN+rVV10 relaxation, perturbation theory with a field and Allen–Feldman sums in our DFT code (103 atoms): 689 s on 16 vCPUs (AMD EPYC)."]}